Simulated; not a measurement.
{"material": "amorphous SiO₂/largely crystalline HfO₂ with an oxide layer of Pr", "family": "dipole layers between amorphous silica and largely crystalline hafnia", "design": {"dopant": "Pr", "codopant": null, "share": 50}, "added_cations_1e14_per_cm2": {"Pr": 7.26}, "method": "Learned potentials made this structure. NEP89 quenched the two films, and PET-MAD relaxed them, and then, with every mass set to 25 u, melted the middle of the stack at 5000 K, held it at 3200 K for 4.5 ps, cooled it to 1400 K in 9 ps and then to 100 K, and relaxed it. r²SCAN in our DFT code at 500 eV (PAW, Γ point, dipole correction) then relaxed it for up to 12 steps, towards 0.12 eV/Å. Atoms tagged 0 stayed where the potentials put them, and those tagged 2 moved as one body. The undoped stacks' and crystalline oxides' values were calculated beforehand in our DFT code, with the same PAW files. A threshold shift is the vacuum step of a blank, which is the same stack with a layer of HfO₂, less this stack's. The learned potential is poor for open 4f shells, so it melted La in place of Pr, and only the DFT relaxation tells the two apart. There Pr is trivalent, with its 4f electrons held in the core, so their levels are left out of the gap.", "check_against_measurements": "This method missed its check: for six elements, differences between mean shifts were 0.32 V off, where 0.25 was allowed and predicting no change gives 0.44. That supports a large change's direction, and not its size. The other quantities are unchecked. No measured shift was compared for Pr.", "limits": "There is no silicon channel, gate metal or fixed charge, and the layer was put at the interface by hand. The potentials have no explicit long-range electrostatics. PET-MAD's energies favour large dipoles more than r²SCAN's do, so it probably exaggerates differences between layers. The slab's free faces can set its gap. The melt's height is fixed by an assumed volume for each oxide, which the added thickness mostly repeats.", "note": "This is one small glass. Its step scatters from glass to glass by 0.6 to 1.2 V, depending on the layer, so only the mean of many is a prediction. A state's shares are as our DFT code divides it among the atoms, and another division would give other shares.", "caution": "Some of these results are doubtful; see the notes after them.", "zero_of_the_shifts": "The blank only adds HfO₂ to HfO₂, which should shift nothing, yet its vacuum step lies 0.26 ± 0.05 V from that of the stack with no layer, for an unknown cause. So the zero of these shifts is unsure by about that much, and those from the blank were mostly more negative than the measured ones.", "threshold_shift_of_all_cells_V": {"mean": -0.682, "standard_error": 0.071, "cells": 128, "mean_from_the_stack_with_no_layer": -0.417}, "r2SCAN": {"vacuum_step_hafnia_less_silica_eV": -0.588, "slab_gap_eV": 4.391, "highest_filled_state_shares": {"Si": 0.0, "O": 0.96, "Hf": 0.04, "Pr": 0.0}, "lowest_empty_state_shares": {"Si": 0.11, "O": 0.62, "Hf": 0.05, "Pr": 0.22}, "threshold_shift_V": -1.038, "largest_force_left_eV_per_angstrom": 0.086, "dopants": {"Pr": {"effective_coordination_number": 5.35, "oxygen_bond_angstrom": 2.388, "share_of_its_oxygens_on_Si": 0.39, "share_of_its_oxygens_on_Hf": 0.57}}, "Si_O_Si_bridges": 42, "oxygens_on_one_Si": 12, "O_O_bonds": 0}, "structure_from_the_learned_potentials": {"cell_angstrom": [10.5, 10.5, 30.0], "elements": "Si Si O O Si O O Si O Si Si Si O O O O Si Si O O O O Si O O O O O Si O Si O O O O O Si O Si O Si O O O O O O O O O Si O Si Si Si Si O Si O O O O O Si Si O O O O O O Si O O O O O O Hf O O O O O Hf O O Hf O Hf O O Hf O O O Hf Hf O Hf Hf O O Hf O O O O Hf Hf O Hf Hf Hf O O O O Hf O O O O O O O Hf O Hf Hf O O Hf O O O O Hf Hf Hf O Hf O O O O O O O O O O O O Pr O Pr Pr Pr Pr Pr Pr Pr O", "tags": "10011110111001011101001010100101101010011100011111101000111000010011101011221221211222222111112112122221121222212121111222111111212221212121112211111111111111111111", "positions_angstrom": [[4.245, 2.736, 13.442], [10.06, 7.42, 6.566], [2.42, 7.739, 7.704], [3.604, 8.12, 10.044], [1.021, 9.311, 12.016], [0.649, 3.542, 9.7], [6.473, 4.94, 10.873], [6.4, 3.985, 7.112], [5.815, 9.678, 10.735], [1.725, 1.58, 12.106], [6.743, 1.289, 12.652], [7.18, 6.887, 6.259], [9.618, 8.591, 7.618], [2.343, 1.175, 10.668], [2.889, 2.609, 8.628], [0.822, 9.644, 10.411], [10.314, 3.628, 11.097], [7.793, 4.711, 9.853], [6.654, 5.325, 6.17], [0.122, 4.929, 12.08], [2.307, 5.9, 5.908], [6.117, 7.909, 5.529], [4.944, 4.893, 11.445], [0.992, 3.598, 7.102], [4.121, 4.133, 10.292], [8.722, 7.001, 5.7], [10.434, 3.867, 14.57], [6.251, 1.048, 8.676], [8.091, 9.01, 7.982], [4.802, 4.209, 12.934], [3.432, 8.661, 8.554], [0.277, 2.29, 11.929], [1.562, 0.12, 12.843], [0.709, 1.144, 8.55], [5.182, 1.736, 12.578], [4.889, 4.062, 7.682], [9.188, 6.224, 17.591], [2.571, 5.163, 8.383], [4.986, 8.916, 6.154], [2.005, 8.001, 12.09], [1.656, 0.241, 9.525], [10.174, 8.866, 12.726], [0.806, 8.001, 5.662], [0.138, 6.085, 7.327], [6.625, 2.439, 6.531], [6.571, 10.2, 13.197], [7.64, 1.943, 13.759], [6.116, 0.539, 16.966], [8.742, 3.633, 10.662], [8.59, 6.087, 9.806], [3.527, 7.75, 11.605], [2.778, 10.134, 8.547], [0.031, 5.259, 13.792], [1.266, 2.675, 8.437], [3.678, 4.028, 8.748], [6.469, 0.862, 7.051], [4.195, 6.3, 11.741], [5.924, 9.044, 12.244], [7.318, 1.21, 11.116], [7.447, 4.266, 8.311], [7.717, 10.283, 6.995], [4.834, 8.659, 7.76], [3.55, 8.438, 5.467], [6.82, 0.194, 9.961], [1.484, 5.181, 7.157], [7.299, 7.582, 7.745], [10.191, 7.439, 17.31], [7.98, 9.619, 9.484], [4.218, 2.48, 15.019], [5.354, 0.035, 6.126], [6.816, 7.73, 12.476], [2.321, 7.546, 6.089], [2.653, 0.816, 20.868], [4.841, 4.522, 16.778], [3.734, 4.369, 24.482], [6.18, 7.863, 24.529], [7.922, 0.848, 20.826], [6.499, 6.111, 22.717], [7.616, 0.864, 22.997], [2.128, 3.978, 16.968], [3.779, 6.108, 22.521], [2.161, 8.138, 16.799], [2.621, 7.902, 20.719], [9.033, 9.611, 22.52], [7.617, 4.362, 23.003], [8.987, 7.864, 24.478], [3.733, 0.864, 24.472], [2.368, 7.86, 22.999], [6.175, 0.859, 24.522], [1.421, 4.249, 19.113], [5.215, 0.871, 20.548], [0.253, 2.487, 18.618], [9.327, 9.601, 20.345], [10.112, 5.188, 18.443], [8.981, 0.866, 24.474], [5.334, 9.447, 18.842], [1.407, 8.048, 18.777], [10.281, 6.111, 24.106], [10.403, 7.662, 20.186], [2.368, 4.363, 23.003], [5.033, 9.609, 24.101], [6.498, 2.614, 22.715], [1.253, 9.612, 22.719], [3.807, 2.787, 17.024], [2.773, 9.673, 18.854], [6.178, 4.358, 24.533], [8.186, 5.584, 16.522], [9.027, 2.617, 22.521], [5.03, 6.11, 24.109], [2.365, 0.863, 23.002], [3.778, 2.619, 22.523], [9.324, 5.917, 20.491], [7.62, 7.861, 23.003], [4.18, 2.677, 20.469], [1.249, 6.111, 22.712], [10.448, 0.888, 20.611], [4.374, 8.73, 12.589], [7.946, 7.88, 20.947], [9.223, 2.543, 20.314], [8.985, 4.369, 24.479], [3.781, 9.609, 22.517], [1.248, 2.612, 22.712], [2.771, 2.655, 19.041], [5.181, 7.884, 20.886], [2.652, 4.436, 20.836], [0.031, 4.25, 20.659], [1.469, 0.868, 19.18], [7.885, 9.583, 18.915], [10.28, 9.611, 24.108], [3.963, 6.167, 20.346], [0.93, 7.859, 24.529], [0.924, 0.863, 24.53], [5.03, 2.612, 24.108], [5.136, 4.425, 20.374], [0.928, 4.359, 24.529], [7.959, 4.359, 20.761], [3.737, 7.862, 24.471], [4.027, 9.606, 20.475], [10.279, 2.612, 24.106], [6.586, 7.94, 19.433], [5.206, 2.432, 18.551], [6.604, 0.808, 18.983], [6.504, 9.61, 22.709], [9.027, 6.114, 22.52], [10.064, 0.259, 15.647], [5.307, 6.511, 18.768], [9.174, 6.214, 13.759], [2.7, 2.544, 12.934], [7.945, 2.357, 18.717], [1.208, 6.203, 14.438], [4.907, 7.675, 15.745], [2.474, 1.125, 16.957], [8.098, 6.531, 18.835], [8.177, 8.512, 15.335], [4.104, 9.626, 16.76], [0.248, 9.763, 18.77], [7.788, 0.28, 15.439], [0.035, 8.46, 15.22], [8.928, 7.213, 11.644], [3.109, 6.093, 16.154], [6.561, 4.442, 18.41], [6.916, 6.787, 14.905], [0.498, 2.306, 16.047], [2.412, 6.104, 18.788]]}, "structure_after_r2SCAN": {"cell_angstrom": [10.5, 10.5, 30.0], "elements": "Si Si O O Si O O Si O Si Si Si O O O O Si Si O O O O Si O O O O O Si O Si O O O O O Si O Si O Si O O O O O O O O O Si O Si Si Si Si O Si O O O O O Si Si O O O O O O Si O O O O O O Hf O O O O O Hf O O Hf O Hf O O Hf O O O Hf Hf O Hf Hf O O Hf O O O O Hf Hf O Hf Hf Hf O O O O Hf O O O O O O O Hf O Hf Hf O O Hf O O O O Hf Hf Hf O Hf O O O O O O O O O O O O Pr O Pr Pr Pr Pr Pr Pr Pr O", "tags": "10011110111001011101001010100101101010011100011111101000111000010011101011221221211222222111112112122221121222212121111222111111212221212121112211111111111111111111", "positions_angstrom": [[4.246, 2.681, 13.303], [10.06, 7.42, 6.566], [2.42, 7.739, 7.704], [3.587, 8.079, 10.026], [0.993, 9.299, 11.973], [0.631, 3.551, 9.672], [6.478, 4.982, 10.86], [6.4, 3.985, 7.112], [5.798, 9.666, 10.663], [1.696, 1.57, 12.061], [6.708, 1.288, 12.582], [7.18, 6.887, 6.259], [9.618, 8.591, 7.618], [2.345, 1.166, 10.639], [2.889, 2.609, 8.628], [0.823, 9.625, 10.371], [10.28, 3.598, 11.058], [7.798, 4.725, 9.841], [6.654, 5.325, 6.17], [0.099, 4.907, 12.008], [2.307, 5.9, 5.908], [6.117, 7.909, 5.529], [4.95, 4.905, 11.429], [0.992, 3.598, 7.102], [4.13, 4.144, 10.279], [8.722, 7.001, 5.7], [10.377, 3.763, 14.438], [6.251, 1.048, 8.676], [8.091, 9.01, 7.982], [4.82, 4.181, 12.896], [3.432, 8.661, 8.554], [0.235, 2.244, 11.863], [1.544, 0.11, 12.798], [0.709, 1.144, 8.55], [5.153, 1.723, 12.362], [4.889, 4.062, 7.682], [9.052, 6.009, 17.356], [2.571, 5.163, 8.383], [4.986, 8.916, 6.154], [1.977, 7.993, 12.081], [1.65, 0.236, 9.512], [10.125, 8.854, 12.637], [0.806, 8.001, 5.662], [0.138, 6.085, 7.327], [6.625, 2.439, 6.531], [6.53, 10.19, 13.111], [7.53, 1.942, 13.737], [5.985, 0.395, 16.741], [8.708, 3.611, 10.637], [8.626, 6.073, 9.768], [3.495, 7.738, 11.592], [2.778, 10.134, 8.547], [0.006, 5.168, 13.718], [1.266, 2.675, 8.437], [3.678, 4.028, 8.748], [6.469, 0.862, 7.051], [4.171, 6.291, 11.75], [5.896, 9.025, 12.167], [7.369, 1.177, 11.087], [7.447, 4.266, 8.311], [7.717, 10.283, 6.995], [4.834, 8.659, 7.76], [3.55, 8.438, 5.467], [6.832, 0.185, 9.942], [1.484, 5.181, 7.157], [7.299, 7.582, 7.745], [10.059, 7.22, 17.091], [7.998, 9.617, 9.476], [4.251, 2.29, 14.84], [5.354, 0.035, 6.126], [6.764, 7.693, 12.381], [2.321, 7.546, 6.089], [2.582, 0.662, 20.612], [4.746, 4.391, 16.539], [3.682, 4.219, 24.215], [6.127, 7.713, 24.262], [7.852, 0.698, 20.554], [6.447, 5.961, 22.45], [7.564, 0.713, 22.73], [2.047, 3.828, 16.733], [3.726, 5.958, 22.254], [2.0, 8.048, 16.564], [2.548, 7.751, 20.446], [8.981, 9.461, 22.253], [7.564, 4.212, 22.736], [8.935, 7.714, 24.211], [3.681, 0.714, 24.205], [2.315, 7.71, 22.732], [6.122, 0.709, 24.255], [1.341, 4.102, 18.85], [5.136, 0.722, 20.294], [0.157, 2.328, 18.352], [9.227, 9.448, 20.076], [9.978, 4.958, 18.18], [8.928, 0.715, 24.207], [5.234, 9.287, 18.588], [1.314, 7.902, 18.548], [10.229, 5.961, 23.839], [10.318, 7.488, 19.933], [2.315, 4.212, 22.736], [4.98, 9.459, 23.834], [6.446, 2.463, 22.448], [1.201, 9.462, 22.452], [3.74, 2.664, 16.789], [2.677, 9.538, 18.605], [6.126, 4.208, 24.266], [8.007, 5.384, 16.312], [8.974, 2.466, 22.254], [4.978, 5.96, 23.842], [2.312, 0.713, 22.734], [3.725, 2.469, 22.256], [9.249, 5.747, 20.236], [7.567, 7.711, 22.736], [4.096, 2.532, 20.207], [1.196, 5.961, 22.445], [10.37, 0.746, 20.355], [4.346, 8.752, 12.529], [7.87, 7.748, 20.678], [9.136, 2.398, 20.04], [8.933, 4.219, 24.212], [3.728, 9.459, 22.25], [1.195, 2.462, 22.445], [2.666, 2.49, 18.797], [5.109, 7.73, 20.64], [2.582, 4.297, 20.562], [-0.032, 4.096, 20.405], [1.378, 0.708, 18.949], [7.788, 9.435, 18.647], [10.228, 9.46, 23.841], [3.894, 6.017, 20.085], [0.877, 7.709, 24.262], [0.871, 0.713, 24.263], [4.977, 2.462, 23.841], [5.06, 4.28, 20.124], [0.876, 4.209, 24.262], [7.887, 4.193, 20.495], [3.684, 7.712, 24.204], [3.95, 9.458, 20.215], [10.226, 2.462, 23.839], [6.492, 7.788, 19.18], [5.116, 2.298, 18.312], [6.506, 0.665, 18.732], [6.451, 9.46, 22.442], [8.974, 5.963, 22.253], [9.968, 0.108, 15.521], [5.212, 6.364, 18.514], [9.167, 6.151, 13.72], [2.678, 2.574, 12.831], [7.848, 2.213, 18.445], [1.196, 6.101, 14.325], [4.763, 7.519, 15.512], [2.413, 0.984, 16.672], [7.988, 6.344, 18.604], [8.035, 8.383, 15.169], [3.978, 9.509, 16.541], [0.149, 9.601, 18.534], [7.706, 0.141, 15.286], [-0.083, 8.325, 15.101], [8.9, 7.156, 11.668], [2.98, 5.981, 15.988], [6.461, 4.29, 18.174], [6.765, 6.64, 14.752], [0.413, 2.149, 15.915], [2.312, 5.959, 18.501]]}, "notes_on_the_results": {"known_limit": "Where our DFT code holds a lanthanide's 4f shell in the core, it uses pslibrary's PAW files with an added f projector. That projector was set by agreement with VASP, so a repeat in VASP isn't wholly independent. "}, "run_times": ["melt and quench of 2 cells with the learned potential PET-MAD, 64 runs (164 atoms): 1,977 to 4,476 s each on 4 vCPUs (AMD EPYC, Intel Xeon).", "r²SCAN relaxation in our DFT code, 128 runs (164 atoms): 141 to 1,120 s each on 16 vCPUs (AMD EPYC, Intel Xeon).", "HSE06 single point in our DFT code, 4 runs (164 atoms): 504 to 854 s each on 16 vCPUs (AMD EPYC, Intel Xeon)."]}